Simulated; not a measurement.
{"formula": "MgPd2Au2", "space_group": "C2/m", "property": "Mössbauer parameters", "of": {"nucleus": "197Au"}, "method": {"name": "r²SCAN", "program": "dft", "known_error": "Those of linear gold(I) were 11 to 38% too small, and those of square-planar gold(III) up to 1.9 mm/s off, most of all where the measured one is near zero."}, "notes": ["Spin–orbit coupling is left out, which can move the gradients at and beside Au. In our tests it moved some heavy elements' by next to nothing, and Bi's in Bi₂Se₃ by over half."], "values": {"sites": {"Au1": {"isomer_shift_mm_per_s": null, "quadrupole_splitting_mm_per_s": 0.52, "Vzz_1e21_V_per_m2": 4.61, "asymmetry": 0.62, "Vzz_axis": "at 41° to its shortest bond (to Pd)"}, "Au2": {"isomer_shift_mm_per_s": null, "quadrupole_splitting_mm_per_s": 0.64, "Vzz_1e21_V_per_m2": 5.49, "asymmetry": 0.79, "Vzz_axis": "at 63° to its shortest bond (to Au)"}}}, "structure": {"cell": {"a": 8.96, "b": 4.017, "c": 9.013, "beta": 90}, "sites": [["Mg", "4i", 0.2463, 0, 0.2458], ["Pd", "4i", 0.3512, 0, 0.9491], ["Pd", "4i", 0.4509, 0, 0.6512], ["Au", "4i", 0.053, 0, 0.8513], ["Au", "4i", 0.15, 0, 0.5498]], "relaxed_in": "r²SCAN", "starting_structure": "a calculated one from the Alexandria database"}, "ground_state": {"method": "r²SCAN", "program": "dft", "energy_above_hull_meV_per_atom": 41, "magnetic_order": "none"}, "notes_on_the_results": {"notes": ["The parameters are for atoms at rest. Velocities are for the γ ray of 77.3 keV. The splitting has the sign of eQVzz, for the ground level's tabulated quadrupole moment Q of +547 mb (Stone, IAEA, INDC(NDS)-0833, 2021). A site's number counts its element's sites in the structure's order.", "At Au1 the isomer shift comes out as +1.75 mm/s.", "At Au2 the isomer shift comes out as +1.29 mm/s.", "By Löwdin's projections in the DFT code, Au1's d orbitals hold 9.77 electrons, and dxy + dx²−y² − (dxz + dyz)/2 − dz² is +0.01, with z along the axis of Vzz; Au2's d orbitals hold 9.78 electrons, and dxy + dx²−y² − (dxz + dyz)/2 − dz² is 0.00, with z along the axis of Vzz. These counts move charge from anions to cations, so they compare only between sites with like neighbours, and to about 0.03 electron. A positive imbalance makes Vzz more positive, but uneven p orbitals, which aren't counted, often outweigh it.", "The isomer shift is against a source in Pt, from the density at the nucleus by a straight line that is fitted to the measured shifts of 12 sites. It misses those by nearly a fifth of their range, so the shift isn't given as a value."]}, "run_times": {"this_property": ["r²SCAN single point with electric field gradients (10 atoms, 2,430 k-points): 23 s on 16 vCPUs (AMD EPYC).", "r²SCAN single point with electric field gradients on a coarser k-mesh as a check (10 atoms, 1,176 k-points): 94 s on 4 vCPUs (Intel Xeon).", "r²SCAN single point (10 atoms, 576 k-points): 18 s on 16 vCPUs (AMD EPYC).", "Together these used 17 vCPU-minutes."]}}